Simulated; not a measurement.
{"series": "Guests making the same hops into vacancies of amorphous Pd₇₈Cu₆Si₁₆, in which only the guest changes", "guest": "Pt", "host": "amorphous Pd₇₈Cu₆Si₁₆", "what": "One Pt atom on a site of Pd, hopping into a vacancy of that site's element beside it. A real glass needn't diffuse by vacancies, which can close up, above all when it's warm.", "method": "Plane-wave PAW DFT in our DFT code, in neutral cells at the host's own lattice, with a Gaussian smearing of 0.1 eV and no vibrational terms. r²SCAN relaxed the atoms to about 0.025 eV/Å, and ran climbing-image elastic bands to 0.06, at the one k-point (¼, ¼, ¼) and without the program's default test that a top has only one unstable direction. Its energies are single points with a search for lower electronic states, on a shifted 2×2×2 mesh, with a smooth cutoff centred on 570 eV, and are extrapolated to no smearing. PBEsol and RPBE have the same structures, scaled to the host's volume in that functional, with no relaxation or search of their own, so a very low barrier can come out negative. They start from r²SCAN's state, or for a foreign guest from V to Ni afresh, with a moment on it.", "search": "The learned potential PET-MAD-S 1.6 tried 24 random vacancies, each with up to three of its nearest like atoms. 19 stayed open at both ends of a hop with a barrier, and each took its easiest such hop. r²SCAN ran 12 of them for the host's own atom, and these are among those that it confirmed. So they aren't a fair sample of all its sites, and probably favour that atom over a guest. A guest starts from that atom's band. The potential also relaxed three bowed paths for it, and r²SCAN ran the lowest that went another way, if that was about as low. Other neighbours' hops, and the vacancy's way back round the guest, weren't tried.", "definitions": "The substitution energy is that of exchanging a host atom for the guest, with both elements as reservoirs. It and the binding count from any lower state to which the host relaxed once its atom was put back (host_settled_by_eV). A vacancy's formation energy is against its own element too. The binding is positive where the guest makes the vacancy cheaper to form. The barrier is the path's top over its start. The activation over the host's own atom is the guest's barrier, less that atom's on the same hop and less the binding. An element's reference is its crystal, relaxed in each functional: face-centred cubic Pt; face-centred cubic Pd (μB an atom: 0.4 in r²SCAN, 0.2 in PBEsol, 0.4 in RPBE, though the real metal is no magnet). A rate is (kT/h) exp(−barrier/kT), with that prefactor assumed, for a guest that is already at the start. It ignores the hop back, and so is no rate of diffusion. Neighbours lie within 0.45 Å of the sum of the two covalent radii. Charges and volumes are Bader's, and are null where the program warned of unstable basins at or beside the guest, and for Be, whose charges proved erratic. Moments are Hirshfeld's, and in a host that is otherwise no magnet a small one on the cell alone may be an artefact. atoms_near lists those within 3.6 Å of the guest, by their x, y and z from it in Å. band is at the one k-point, and gives each image's distance of the guest from its start in Å, and its energy in eV. Of the other bands, an unfinished one was usually stopped as too high, so its top is no saddle, and one to no well ends under 0.05 eV below its top. band's_warnings are the program's own codes. estimated_change_at_a_relaxed_volume_eV comes from the pressures and the bulk modulus, and isn't included in any value.", "lab_check": "This missed its check. In 16 cases in Pd–Cu–Si and Fe–Ni–B glasses, changes between guests in the main method's mean activation over the host's own atom were set against those in measured activation energies of diffusion (as tabulated by Faupel et al., Rev. Mod. Phys., 2003). They were off by a mean of 0.92 eV, or 105% of their measured size, and 20 of the 45 over 0.3 eV had the right sign. No barrier, binding, substitution energy or vacancy's energy was checked by itself.", "known_errors": "Sites differ, and one guest's barriers in one host scatter by a median 60% of their mean. A missed path leaves a barrier too high. Twice as many bowed paths from another seed moved 48 barriers by a mean of 0.000 eV (0.0% of their mean size). Going from the one k-point to the mesh moved 1309 barriers of voids and vacancies by a mean of 0.05 eV (5% of their mean size), and a 3×3×3 mesh then moved 16 voids' barriers by a mean of 0.02 eV (1% of their mean size). VASP's r²SCAN, on the same structures, differed from 23 barriers by a mean of 0.005 eV (0.5% of their mean size). The test of a top's order left 13 voids' barriers unchanged, 12 of them in metallic glasses. Three more, in trial cells of nitrides, gave no comparison, as the repeat found a lower start. No larger cell was tried.", "the_host": {"cells": "3 periodic cells with no surface, chosen from four or five for a low energy and no strong Bragg peak, though so small a cell can be partly ordered or demixed. Learned potentials quenched them from the melt (NEP89, under 1 GPa, at about 2 and 30 K/ps). The learned PET-MAD-S 1.6 annealed each briefly and kept whichever of 480 or more local disturbances, swaps of unlike atoms among them, lowered it, and r²SCAN relaxed it to about zero stress. Such a glass can still settle further, and a deposited film can be more porous, less pure or crystalline.", "atoms_in_a_cell": {"Cu": 6, "Pd": 78, "Si": 16}, "in_r²SCAN_without_spin": {"density_g_cm3": 10.33, "one_cell's_rough_bulk_modulus_GPa": 170, "states_at_the_Fermi_level_per_eV_and_atom": 0.42, "mean_Bader_charges_e": {"Cu": 0.23, "Pd": -0.25, "Si": 1.13}}}, "over_the_hops": {"on_Pd_sites": {"substitution_energy_eV": {"count": 4, "mean": {"r²SCAN": -0.04, "PBEsol": 0.03, "RPBE": 0.0}, "r²SCAN's_range": [-0.06, -0.02], "r²SCAN's_standard_error": 0.01, "methods'_agreement_beyond_0.05_eV": {"on_each_member's_sign": {"agree": 0, "disagree": 0, "too_close_to_tell": 4}, "on_each_pair's_order": {"agree": 0, "disagree": 0, "too_close_to_tell": 6}}}, "binding_to_the_vacancy_eV": {"count": 4, "mean": {"r²SCAN": 0.02, "PBEsol": 0.01, "RPBE": 0.01}, "r²SCAN's_range": [-0.02, 0.06], "r²SCAN's_standard_error": 0.02, "methods'_agreement_beyond_0.05_eV": {"on_each_member's_sign": {"agree": 1, "disagree": 0, "too_close_to_tell": 3}, "on_each_pair's_order": {"agree": 2, "disagree": 0, "too_close_to_tell": 4}}}, "barrier_eV": {"count": 4, "mean": {"r²SCAN": 0.45, "PBEsol": 0.48, "RPBE": 0.39}, "r²SCAN's_range": [0.31, 0.55], "r²SCAN's_standard_error": 0.05, "methods'_agreement_beyond_0.05_eV": {"on_each_member's_sign": {"agree": 4, "disagree": 0}, "on_each_pair's_order": {"agree": 2, "disagree": 0, "too_close_to_tell": 4}}}, "activation_over_the_host's_own_atom_eV": {"count": 4, "mean": {"r²SCAN": 0.11, "PBEsol": 0.1, "RPBE": 0.11}, "r²SCAN's_range": [0.05, 0.19], "r²SCAN's_standard_error": 0.03, "methods'_agreement_beyond_0.05_eV": {"on_each_member's_sign": {"agree": 2, "disagree": 0, "too_close_to_tell": 2}, "on_each_pair's_order": {"agree": 3, "disagree": 0, "too_close_to_tell": 3}}}}}, "hops": [{"hop": 1, "cell": 1, "between_sites_of": "Pd", "barrier_eV": {"r²SCAN": 0.31, "PBEsol": 0.43, "RPBE": 0.26}, "end_over_start_eV": {"r²SCAN": -0.02, "PBEsol": 0.08, "RPBE": -0.03}, "substitution_energy_eV": {"r²SCAN": -0.04, "PBEsol": 0.02, "RPBE": -0.01}, "binding_to_the_vacancy_eV": {"r²SCAN": 0.0, "PBEsol": -0.01, "RPBE": -0.01}, "activation_over_the_host's_own_atom_eV": {"r²SCAN": 0.05, "PBEsol": 0.07, "RPBE": 0.05}, "barrier_of_the_host's_own_atom_eV": {"r²SCAN": 0.26, "PBEsol": 0.37, "RPBE": 0.22}, "vacancy's_formation_energy_with_no_guest_eV": {"r²SCAN": 0.85, "PBEsol": 0.96, "RPBE": 0.75}, "log10_of_the_hop's_rate_per_s": {"100 °C": {"r²SCAN": 8.7, "PBEsol": 7.1, "RPBE": 9.4, "spread": 2.3}, "400 °C": {"r²SCAN": 10.8, "PBEsol": 9.9, "RPBE": 11.2, "spread": 1.3}}, "in_r²SCAN": {"with_no_vacancy": {"distance_from_the_site_Å": 0.0, "neighbours": {"Pd": {"count": 9, "shortest_Å": 2.69, "mean_Å": 2.78}, "Si": {"count": 2, "shortest_Å": 2.38, "mean_Å": 2.42}}, "charge_e": -0.65, "volume_Å³": 18.0, "moment_μB": 0.0}, "at_the_start": {"neighbours": {"Pd": {"count": 9, "shortest_Å": 2.66, "mean_Å": 2.84}, "Si": {"count": 2, "shortest_Å": 2.39, "mean_Å": 2.41}}, "charge_e": -0.69, "volume_Å³": 19.4, "moment_μB": 0.0, "atoms_near": "Si 0.14 1.48 1.87; Si -1.10 0.18 -2.15; Pd -2.24 -1.43 0.13; Pd 2.51 -0.89 -0.34; Pd 1.91 1.96 0.13; Pd 0.36 -2.70 -0.47; Pd -2.12 0.84 1.66; Pd -1.71 2.13 -1.01; Pd 0.95 -1.06 -2.60; Pd 0.71 1.68 -2.38; Pd 2.10 0.11 2.21; Pd 1.30 -2.41 2.12"}, "at_the_top": {"neighbours": {"Pd": {"count": 8, "shortest_Å": 2.6, "mean_Å": 2.75}, "Si": {"count": 1, "shortest_Å": 2.29, "mean_Å": 2.29}}, "charge_e": -0.66, "volume_Å³": 19.7, "moment_μB": 0.0, "atoms_near": "Si -0.03 1.99 1.13; Pd -2.16 -0.68 -1.28; Pd 1.49 -1.95 1.07; Pd 2.30 0.62 1.28; Pd -2.29 1.39 0.57; Pd 2.38 -0.37 -1.38; Pd 0.43 -2.29 -1.57; Pd 1.49 2.24 -0.83; Pd -1.22 -2.58 0.45; Si -1.04 0.50 -3.09; Pd 0.93 -0.50 3.41"}, "moving_most_across_the_top": "the guest", "at_the_end": {"neighbours": {"Pd": {"count": 9, "shortest_Å": 2.61, "mean_Å": 2.77}, "Si": {"count": 1, "shortest_Å": 2.31, "mean_Å": 2.31}}, "charge_e": -0.67, "volume_Å³": 19.2, "moment_μB": 0.0}, "jump_Å": 2.33, "neighbours_left_behind": 7, "other_atoms_that_moved_over_1_Å": [], "band": [[0.0, 0.0], [0.4, 0.04], [0.9, -0.02], [0.9, 0.0], [1.2, 0.25], [2.1, 0.0], [2.3, -0.07]], "band's_warnings": ["neb_end_point"], "moved_with_spin": false, "rise_in_the_cell's_pressure_from_start_to_top_GPa": 0.24, "estimated_change_at_a_relaxed_volume_eV": {"barrier": 0.01}}}, {"hop": 2, "cell": 1, "between_sites_of": "Pd", "barrier_eV": {"r²SCAN": 0.5, "PBEsol": 0.54, "RPBE": 0.42}, "end_over_start_eV": {"r²SCAN": -0.22, "PBEsol": -0.26, "RPBE": -0.21}, "substitution_energy_eV": {"r²SCAN": -0.03, "PBEsol": 0.05, "RPBE": 0.0}, "binding_to_the_vacancy_eV": {"r²SCAN": 0.06, "PBEsol": 0.05, "RPBE": 0.05}, "activation_over_the_host's_own_atom_eV": {"r²SCAN": 0.19, "PBEsol": 0.17, "RPBE": 0.18}, "barrier_of_the_host's_own_atom_eV": {"r²SCAN": 0.25, "PBEsol": 0.32, "RPBE": 0.18}, "vacancy's_formation_energy_with_no_guest_eV": {"r²SCAN": 1.24, "PBEsol": 1.41, "RPBE": 1.12}, "log10_of_the_hop's_rate_per_s": {"100 °C": {"r²SCAN": 6.1, "PBEsol": 5.6, "RPBE": 7.3, "spread": 1.7}, "400 °C": {"r²SCAN": 9.4, "PBEsol": 9.1, "RPBE": 10.0, "spread": 0.9}}, "in_r²SCAN": {"with_no_vacancy": {"distance_from_the_site_Å": 0.0, "neighbours": {"Pd": {"count": 9, "shortest_Å": 2.66, "mean_Å": 2.83}, "Si": {"count": 3, "shortest_Å": 2.48, "mean_Å": 2.52}}, "charge_e": -0.65, "volume_Å³": 17.6, "moment_μB": 0.0}, "at_the_start": {"neighbours": {"Pd": {"count": 8, "shortest_Å": 2.68, "mean_Å": 2.81}, "Si": {"count": 3, "shortest_Å": 2.45, "mean_Å": 2.51}}, "charge_e": -0.67, "volume_Å³": 18.9, "moment_μB": 0.0, "atoms_near": "Si -0.02 1.73 1.74; Si -1.77 0.61 -1.63; Si 2.34 -0.98 0.50; Pd 2.26 1.42 -0.28; Pd -0.92 -1.60 1.98; Pd -2.28 1.18 0.92; Pd 1.94 -0.88 -1.79; Pd -2.44 -1.32 -0.37; Pd 0.30 1.60 -2.28; Pd 1.40 -0.10 2.48; Pd -0.73 -1.38 -2.71; Pd 0.43 3.42 0.15"}, "at_the_top": {"neighbours": {"Pd": {"count": 9, "shortest_Å": 2.7, "mean_Å": 2.92}, "Si": {"count": 2, "shortest_Å": 2.35, "mean_Å": 2.45}}, "charge_e": -0.61, "volume_Å³": 19.7, "moment_μB": 0.0, "atoms_near": "Si 2.21 0.26 0.75; Si 0.74 -1.60 -1.84; Pd -1.30 -0.37 2.34; Pd 2.13 0.34 -1.63; Pd -1.13 -0.21 -2.51; Pd -2.77 -0.13 0.03; Si -2.02 1.72 -1.27; Pd 1.30 -1.50 2.24; Pd -1.71 2.24 1.09; Pd 1.02 1.22 2.62; Pd 1.80 2.53 0.11; Pd 0.03 2.54 -1.93; Pd 2.39 -2.29 -0.30"}, "moving_most_across_the_top": "the guest", "at_the_end": {"neighbours": {"Cu": {"count": 1, "shortest_Å": 2.74, "mean_Å": 2.74}, "Pd": {"count": 9, "shortest_Å": 2.72, "mean_Å": 2.87}, "Si": {"count": 2, "shortest_Å": 2.37, "mean_Å": 2.42}}, "charge_e": -0.69, "volume_Å³": 19.2, "moment_μB": 0.0}, "jump_Å": 2.49, "neighbours_left_behind": 6, "other_atoms_that_moved_over_1_Å": [], "band": [[0.0, 0.0], [0.2, 0.16], [0.7, 0.35], [1.3, 0.46], [1.8, 0.31], [2.4, -0.31], [2.5, -0.26], [2.5, -0.24]], "band's_warnings": ["neb_end_point"], "moved_with_spin": false, "rise_in_the_cell's_pressure_from_start_to_top_GPa": -0.03, "estimated_change_at_a_relaxed_volume_eV": {"barrier": 0.0}}}, {"hop": 3, "cell": 3, "between_sites_of": "Pd", "doubts": ["Some of these results are doubtful; see the notes after them."], "barrier_eV": {"r²SCAN": 0.45, "PBEsol": 0.39, "RPBE": 0.44}, "end_over_start_eV": {"r²SCAN": 0.44, "PBEsol": 0.19, "RPBE": 0.45}, "substitution_energy_eV": {"r²SCAN": -0.06, "PBEsol": 0.02, "RPBE": -0.01}, "binding_to_the_vacancy_eV": {"r²SCAN": -0.02, "PBEsol": -0.03, "RPBE": -0.02}, "activation_over_the_host's_own_atom_eV": {"r²SCAN": 0.07, "PBEsol": 0.04, "RPBE": 0.07}, "barrier_of_the_host's_own_atom_eV": {"r²SCAN": 0.39, "PBEsol": 0.37, "RPBE": 0.39}, "vacancy's_formation_energy_with_no_guest_eV": {"r²SCAN": 1.16, "PBEsol": 1.4, "RPBE": 1.01}, "log10_of_the_hop's_rate_per_s": {"100 °C": {"r²SCAN": 6.9, "PBEsol": 7.7, "RPBE": 7.0, "spread": 0.8}, "400 °C": {"r²SCAN": 9.8, "PBEsol": 10.3, "RPBE": 9.9, "spread": 0.5}}, "in_r²SCAN": {"with_no_vacancy": {"distance_from_the_site_Å": 0.0, "neighbours": {"Pd": {"count": 9, "shortest_Å": 2.69, "mean_Å": 2.89}, "Si": {"count": 2, "shortest_Å": 2.31, "mean_Å": 2.38}}, "charge_e": -0.79, "volume_Å³": 19.0, "moment_μB": 0.0}, "at_the_start": {"neighbours": {"Pd": {"count": 9, "shortest_Å": 2.67, "mean_Å": 2.94}, "Si": {"count": 2, "shortest_Å": 2.3, "mean_Å": 2.36}}, "charge_e": -0.81, "volume_Å³": 20.8, "moment_μB": 0.0, "atoms_near": "Si 1.95 0.47 1.13; Si -1.27 -2.06 0.06; Pd -1.60 2.09 -0.46; Pd 0.57 -2.16 -1.58; Pd 0.52 2.53 1.20; Pd -2.04 -0.67 1.95; Pd 0.92 2.26 -1.67; Pd 2.72 0.24 -1.21; Pd 0.20 -2.31 2.01; Pd 2.49 -1.92 0.33; Pd -3.13 -0.27 -0.49; Pd 0.25 0.67 3.20"}, "at_the_top": {"neighbours": {"Cu": {"count": 1, "shortest_Å": 2.64, "mean_Å": 2.64}, "Pd": {"count": 9, "shortest_Å": 2.72, "mean_Å": 2.87}, "Si": {"count": 1, "shortest_Å": 2.36, "mean_Å": 2.36}}, "charge_e": -0.59, "volume_Å³": 19.6, "moment_μB": 0.0, "atoms_near": "Si -0.66 -1.69 1.52; Cu -1.97 1.53 -0.85; Pd 1.52 2.26 0.12; Pd 1.28 -2.39 0.37; Pd -1.73 -2.01 -0.75; Pd 0.41 1.64 -2.22; Pd -1.14 2.23 1.37; Pd -2.66 -0.23 1.10; Pd 2.34 -0.39 -1.77; Pd 2.90 -0.02 0.76; Pd 0.17 -1.74 -2.53; Cu -1.55 0.01 -2.83"}, "moving_most_across_the_top": "the guest", "at_the_end": {"neighbours": {"Cu": {"count": 2, "shortest_Å": 2.61, "mean_Å": 2.65}, "Pd": {"count": 8, "shortest_Å": 2.69, "mean_Å": 2.79}}, "charge_e": -0.34, "volume_Å³": 19.3, "moment_μB": 0.0}, "jump_Å": 2.38, "neighbours_left_behind": 7, "other_atoms_that_moved_over_1_Å": [], "band": [[0.0, 0.0], [0.1, 0.09], [0.1, 0.15], [0.3, 0.19], [0.6, 0.26], [1.4, 0.63], [1.9], [2.2, 0.61], [2.2, 0.54], [2.2, 0.58], [2.4, 0.61]], "band's_warnings": ["neb_end_point"], "moved_with_spin": false, "rise_in_the_cell's_pressure_from_start_to_top_GPa": -0.1, "estimated_change_at_a_relaxed_volume_eV": {"barrier": 0.0}}, "notes_on_the_results": {"doubts": ["The end lies under 0.05 eV below the top, on the band or in the single points, so the guest may fall straight back."]}}, {"hop": 4, "cell": 3, "between_sites_of": "Pd", "barrier_eV": {"r²SCAN": 0.55, "PBEsol": 0.56, "RPBE": 0.46}, "end_over_start_eV": {"r²SCAN": 0.17, "PBEsol": 0.15, "RPBE": 0.12}, "substitution_energy_eV": {"r²SCAN": -0.02, "PBEsol": 0.03, "RPBE": 0.02}, "binding_to_the_vacancy_eV": {"r²SCAN": 0.03, "PBEsol": 0.03, "RPBE": 0.01}, "activation_over_the_host's_own_atom_eV": {"r²SCAN": 0.12, "PBEsol": 0.1, "RPBE": 0.12}, "barrier_of_the_host's_own_atom_eV": {"r²SCAN": 0.4, "PBEsol": 0.43, "RPBE": 0.32}, "vacancy's_formation_energy_with_no_guest_eV": {"r²SCAN": 1.15, "PBEsol": 1.27, "RPBE": 1.01}, "log10_of_the_hop's_rate_per_s": {"100 °C": {"r²SCAN": 5.5, "PBEsol": 5.3, "RPBE": 6.7, "spread": 1.4}, "400 °C": {"r²SCAN": 9.0, "PBEsol": 8.9, "RPBE": 9.7, "spread": 0.8}}, "in_r²SCAN": {"with_no_vacancy": {"distance_from_the_site_Å": 0.0, "neighbours": {"Cu": {"count": 2, "shortest_Å": 2.51, "mean_Å": 2.65}, "Pd": {"count": 8, "shortest_Å": 2.72, "mean_Å": 2.9}, "Si": {"count": 1, "shortest_Å": 2.35, "mean_Å": 2.35}}, "volume_Å³": 19.2, "moment_μB": 0.0}, "at_the_start": {"neighbours": {"Cu": {"count": 2, "shortest_Å": 2.58, "mean_Å": 2.77}, "Pd": {"count": 8, "shortest_Å": 2.74, "mean_Å": 2.91}, "Si": {"count": 1, "shortest_Å": 2.29, "mean_Å": 2.29}}, "charge_e": -0.75, "volume_Å³": 21.0, "moment_μB": 0.0, "atoms_near": "Si -1.48 1.20 -1.29; Cu 0.24 -1.57 -2.03; Pd 2.63 -0.58 0.53; Pd -2.24 0.04 1.64; Pd -2.08 -1.85 -0.39; Pd -0.52 -2.22 1.86; Pd 1.16 2.50 -1.08; Cu 1.28 -2.67 0.02; Pd 1.14 -0.20 2.76; Pd 2.23 0.19 -2.02; Pd 1.81 2.00 1.50; Pd -0.04 0.89 -3.24"}, "at_the_top": {"neighbours": {"Cu": {"count": 1, "shortest_Å": 2.85, "mean_Å": 2.85}, "Pd": {"count": 6, "shortest_Å": 2.63, "mean_Å": 2.89}, "Si": {"count": 2, "shortest_Å": 2.27, "mean_Å": 2.59}}, "charge_e": -0.74, "volume_Å³": 21.1, "moment_μB": 0.0, "atoms_near": "Si -1.04 0.23 -2.01; Pd -2.04 -1.09 1.25; Pd 2.33 1.12 0.95; Pd 1.59 1.67 -1.62; Cu 0.65 -2.04 -1.89; Pd 1.53 -1.09 2.19; Si -1.46 2.21 1.22; Pd 2.69 -1.53 -0.16; Pd -0.81 0.78 2.97; Pd -2.53 1.93 -0.85; Pd -0.03 -3.17 1.10; Pd -1.76 -2.75 -0.97; Si -0.62 -1.61 3.04"}, "moving_most_across_the_top": "the guest", "at_the_end": {"neighbours": {"Pd": {"count": 8, "shortest_Å": 2.73, "mean_Å": 2.91}, "Si": {"count": 3, "shortest_Å": 2.36, "mean_Å": 2.5}}, "charge_e": -0.83, "volume_Å³": 20.8, "moment_μB": 0.0}, "jump_Å": 2.23, "neighbours_left_behind": 7, "other_atoms_that_moved_over_1_Å": [], "band": [[0.0, 0.0], [0.2, 0.07], [0.6, 0.31], [1.2, 0.61], [1.7, 0.41], [2.1, 0.27], [2.2, 0.24]], "moved_with_spin": false, "rise_in_the_cell's_pressure_from_start_to_top_GPa": -0.09, "estimated_change_at_a_relaxed_volume_eV": {"barrier": 0.0}}}], "run_times": ["r²SCAN relaxations and elastic bands in our DFT code, for a hop into a vacancy, 6 runs (99 atoms): 20 to 39 s each on one H200.", "searches for lower electronic states, and single points in r²SCAN, PBEsol and RPBE, in our DFT code, 15 runs (99 to 100 atoms): 32 to 107 s each on one H200.", "a search for paths on the learned potential PET-MAD-S 1.6, 4 runs (99 atoms): 121 to 604 s each on 4 vCPUs (AMD EPYC, Intel Xeon).", "r²SCAN relaxations in our DFT code, of a guest on the host's site, 4 runs (100 atoms): 11 to 14 s each on one H200.", "r²SCAN relaxations and elastic bands in our DFT code, for a hop into a vacancy, 2 runs (99 atoms): 30 to 39 s each on one H100.", "r²SCAN relaxation of an element's crystal in our DFT code, 2 runs (1 atoms): 10 to 12 s each on 8 vCPUs (AMD EPYC).", "PBEsol relaxation of an element's crystal in our DFT code, 2 runs (1 atoms): 7 to 15 s each on 8 vCPUs (AMD EPYC).", "RPBE relaxation of an element's crystal in our DFT code, 2 runs (1 atoms): 7 to 11 s each on 8 vCPUs (AMD EPYC)."]}